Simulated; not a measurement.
{"formula": "RbGdW2O8", "space_group": "C2/c", "property": "magnetic ground state among collinear orders", "method": {"name": "r²SCAN", "program": "dft", "known_error": "On compounds whose moments are Gd's in our tests, it told rightly whether a magnet has a net moment or is an antiferromagnet in 74 of 88, and gave a net moment to 14 of the 68 antiferromagnets. Its competing phases and elements may have used one too. Put on one zero, their energies agreed within 0.13 meV per atom in nine of ten, but about one magnetic run in fifty ended in another state."}, "notes": ["The moments are spins alone, and a site's is that within a sphere whose radius is about 0.4 of its atom's shortest bond.", "The values with spin–orbit coupling rest on a further run, with no atom moved and the spins started along c. All the others leave it out.", "In a wide-gap oxide of Ti, V, Nb, Ta, Mo or W, the gap in r²SCAN is typically 0 to 15% below the measured edge of absorption, by our tests."], "caution": "Some of these results are doubtful; see the notes after them.", "structure": {"cell": {"a": 10.729, "b": 10.537, "c": 7.604, "beta": 130.53}, "sites": [["Rb", "4e", 0, 0.1977, 0.25], ["Gd", "4e", 0, 0.7726, 0.25], ["W", "8f", 0.1942, 0.499, 0.732], ["O", "8f", 0.0237, 0.3931, 0.9719], ["O", "8f", 0.1301, 0.0785, 0.6939], ["O", "8f", 0.1881, 0.4291, 0.4379], ["O", "8f", 0.2273, 0.1569, 0.1317]], "relaxed_in": "r²SCAN", "starting_structure": "a measured one from the Crystallography Open Database"}, "values": {"magnetic_order": "antiferromagnetic", "kind_of_order_is_decided_in_this_method": false, "net_moment_μB_per_formula_unit": 0.0, "site_moments_μB": {"Gd": [6.87, -6.87]}, "with_spin_orbit": {"sizes_of_spin_moments_μB": {"Gd": 6.84}}, "without_it_on_the_same_k_points": {"sizes_of_spin_moments_μB": {"Gd": 6.87}}, "list_of_orders": [{"order": "the ground state's order (spins opposed in all of the Gd–Gd pairs at 4.12 Å and all at 6.12 Å)", "energy_meV_per_magnetic_atom": -0.2}, {"order": "spins opposed in all of the Gd–Gd pairs at 4.12 Å and half at 6.12 Å", "energy_meV_per_magnetic_atom": -0.2}, {"order": "spins opposed in all of the Gd–Gd pairs at 4.12 Å and none at 6.12 Å", "energy_meV_per_magnetic_atom": -0.2}, {"order": "spins opposed in half of the Gd–Gd pairs at 4.12 Å and none at 6.12 Å", "energy_meV_per_magnetic_atom": -0.1}, {"order": "parallel spins", "energy_meV_per_magnetic_atom": 0}]}, "ground_state": {"method": "r²SCAN", "program": "dft", "energy_above_hull_meV_per_atom": 0}, "notes_on_the_results": {"notes": ["By their coarse meshes of k-points, the list's energies can be several meV off.", "The lowest orders that were compared lie within 1 meV per magnetic atom of each other, so in this method the crystal would order only below about 10 K, if at all, unless other pairs of spins couple more strongly.", "Learned potentials relaxed some other structures of this formula and put them higher, and DFT didn't calculate them, so one may still be lower.", "The magnetic order is undecided, since the lowest states are too close to rank with confidence. One of them has a net moment of 7.0 μB per formula unit, and the values are for another. Spins are opposed in all of the Gd–Gd pairs at 4.12 Å. The spins form alternating (110) layers, 2.9 to 3.5 Å apart.", "This is the lowest state found from nine collinear starts. The list's distances and energies, per Gd, are from rougher runs with fewer k-points, on the structure relaxed from parallel spins. With the full k-points, and relaxed only where that promised a gain, this state lies 0.2 meV per Gd below parallel spins. Relaxing this order promised next to no gain, so its structure is the one to which the parallel start relaxed. The list leaves out further states, from −0.1 up."]}}